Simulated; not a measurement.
{"formula": "NaLi4Zn3F12", "space_group": "Im-3", "property": "magnetic ground state among collinear orders", "method": {"name": "r²SCAN", "program": "dft", "known_error": "On oxides and halides that come out as metals without a U in our tests, it told rightly whether a magnet has a net moment or is an antiferromagnet in 25 of 44, and gave moments to 32 of 38 that have no magnetic order. Its competing phases and elements may have used any of our builds. Put on one zero, their energies agreed within 0.13 meV per atom in nine of ten, but about one magnetic run in fifty ended in another state."}, "notes": ["The moments are spins alone, and a site's is that within a sphere whose radius is about 0.4 of its atom's shortest bond.", "Without a U, r²SCAN can turn an insulating oxide or halide with moments into a metal.", "r²SCAN can give a metal moments that are too large, or that the real one lacks, and can choose the wrong order."], "caution": "Some of these results are doubtful; see the notes after them.", "structure": {"cell": {"a": 7.372}, "sites": [["Na", "2a", 0, 0, 0], ["Li", "8c", 0.25, 0.25, 0.25], ["Zn", "6b", 0, 0.5, 0.5], ["F", "24g", 0, 0.1797, 0.3141]], "relaxed_in": "r²SCAN", "starting_structure": "a calculated one from the Alexandria database"}, "values": {"magnetic_order": "ferromagnetic", "kind_of_order_is_decided_in_this_method": false, "net_moment_μB_per_formula_unit": 1.0, "magnetisation_T": 0.058, "site_moments_μB": {"Zn": 0.11, "F": 0.06}, "spin_polarisation_at_fermi_level_percent": -100, "whole_band_gap_of_the_insulating_spin_eV": 5.97, "list_of_orders": [{"order": "parallel spins", "energy_meV_per_magnetic_atom": 0}, {"order": "no moments", "energy_meV_per_magnetic_atom": 28}]}, "ground_state": {"method": "r²SCAN", "program": "dft", "energy_above_hull_meV_per_atom": 55}, "notes_on_the_results": {"notes": ["By their coarse meshes of k-points, the list's energies can be several meV off.", "The polarisation is averaged over about 0.1 eV, and is negative since it favours the minority spin.", "The magnetic order is undecided, since a rougher run with opposed spins, which are slight within the atomic spheres, ended near or below parallel spins and wasn't followed up. The values are for the lowest of the other states.", "No state is clearly lower than this one, of those found from five collinear starts. The list's distances and energies, per Zn, are from rougher runs with fewer k-points, on the structure relaxed from parallel spins. With the full k-points, and relaxed only where that promised a gain, the best other state lies 28 meV per Zn higher. One rougher run, whose opposed spins are slight within the atomic spheres, ended 0.8 meV per Zn above parallel spins, and isn't counted among the other states. So parallel spins may lead by less or not at all.", "The ground state's Fermi level lies less than 0.1 eV above a gap of about 0.3 eV, with 2 electrons between them for every 20 atoms, and less than 0.1 eV below a gap of about 5.6 eV, with 1 hole between them for every 20 atoms. A functional without exact exchange, or a high symmetry, can spread out a carrier that the real crystal traps. It is a half-metal, with its gap in the majority spin."]}}